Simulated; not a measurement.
{"formula": "CeCmBr6", "space_group": "Amm2", "property": "refractive index and optical absorption", "method": {"name": "r²SCAN+rVV10 by independent particles, moved to HSE06's gap, without excitons, local fields, phonons or spin–orbit coupling", "program": "dft", "known_error": "We have no test on magnets, and in our tests on 54 other crystals with direct gaps over 1.2 eV, it missed the refractive index measured below the gap by 3% on average."}, "notes": ["Spin–orbit coupling, which is left out, splits a partly filled f shell, and may change the gap and this spectrum markedly.", "The onsets share the error of HSE06's gap. We have no test on such magnets, and in our tests on four magnetic dioxides of actinides HSE06 missed the measured gap by 0.3 eV on average.", "The remaining notes are on the crystal's structure and ground state.", "Nearly all the compounds of Cm from which the hull is built are copies of like elements' compounds, so a missing competing phase is likelier than usual.", "r²SCAN leaves the 4f electron of trivalent Ce at the Fermi level, which can make an insulator a metal. A partly filled 4f shell has several states in r²SCAN, and a calculation can end in one that is up to 0.1 eV per atom above the lowest.", "r²SCAN+rVV10 can choose the wrong magnetic order, or give one to a crystal that really has none."], "caution": "The crystal's structure or ground state is in some doubt; see the notes after the results.", "values": {"refractive_index_at_long_wavelengths": 1.91, "electronic_permittivity": 3.66, "refractive_index_at_589_nm": 1.94, "refractive_index_at_589_nm_by_polarisation": {"along a": 1.95, "along b": 1.98, "along c": 1.89}, "birefringence_at_long_wavelengths": 0.08, "birefringence_at_589_nm": 0.085, "abbe_number": 45, "onset_of_direct_absorption_at_1_per_μm_eV": 5.37, "onset_above_band_gap_eV": 1.56, "onset_of_direct_absorption_at_10_per_μm_eV": 6.31, "direct_absorption_at_589_nm_per_μm": 0, "efficiency_of_an_ideal_solar_cell_0.5_μm_thick_by_direct_absorption_percent": 0.0}, "structure": {"cell": {"a": 9.154, "b": 4.118, "c": 12.629}, "sites": [["Ce", "2a", 0, 0, 0], ["Cm", "2b", 0.5, 0, 0.4849], ["Br", "2a", 0, 0, 0.6644], ["Br", "2b", 0.5, 0, 0.8247], ["Br", "4c", 0.1874, 0, 0.3865], ["Br", "4c", 0.3171, 0, 0.0971]], "relaxed_in": "r²SCAN+rVV10", "starting_structure": "a guess, made by putting other elements into another crystal's structure, with its cell estimated from like compounds, by learned potentials and a fit to DFT's volumes"}, "ground_state": {"method": "r²SCAN+rVV10", "program": "dft", "energy_above_hull_meV_per_atom": 6, "magnetic_order": "antiferromagnetic", "kind_of_order_is_decided_in_this_method": false}, "notes_on_the_results": {"notes": ["Every transition is moved up by 3.00 eV, which makes the least direct gap 4.03 eV, as in HSE06. The band gap in HSE06 is 3.82 eV, and without phonons nothing is absorbed between the two.", "The transition across r²SCAN+rVV10's least direct gap is forbidden or nearly so: its Kane energy 2|p|²/m is under 0.01 eV. No transition at that point up to 3.0 eV higher has a mean Kane energy of 1 eV.", "Direct absorption that is under 1 per μm, but can still matter in a thick piece, begins at the least direct gap of 4.03 eV.", "Some polarisation reaches 1 per μm at 4.69 eV, and each has done so by 5.42 eV. But they don't all reach it at once until 5.68 eV. By axis, it is first reached at 4.69 eV along a, 5.03 eV along b and 5.42 eV along c.", "Up to 11 eV, the mean ε₂, smoothed by 0.1 eV, has a peak of 7.3 at 9.8 eV.", "The shift exceeds the gap that it corrects, so the strength of the absorption near the edge is uncertain. Where that absorption is strong, the index is uncertain too, even at long wavelengths. In a magnet one shift for all transitions is crude, and those within an ion's own shell, which colour many such crystals, are missing. Local fields would lower the index and the absorption most for light polarised perpendicular to its layers. In our tests on four layered semiconductors, that index less the one within the layers was 0.2 to 0.6 too high, so a large birefringence may be half the real one, and a small one many times too small or of the wrong sign. With Cm, spin–orbit coupling could lower the edge by anything from almost nothing to about 1.2 eV, and no value from this spectrum is corrected for that. If p, d or f levels of Cm form a band edge, spin–orbit coupling mixes them, which can brighten a weak or forbidden transition, though not one that parity forbids, and can shrink the spread between polarisations. r²SCAN+rVV10 misplaces the f levels of Ce and Cm, so the transitions from or to them are unreliable.", "The remaining notes are on the crystal's structure and ground state.", "The magnetic order is undecided, since the lowest states are too close to rank with confidence.", "Beside the open 4f shell of trivalent Ce, the gap in r²SCAN+rVV10 usually opens at the 4f levels, and one of this size was typically a third of HSE06's in our tests."]}, "run_times": {"this_property": ["HSE06 single point with band energies (16 atoms, 20 k-points, bands at 8 k-points, spin-polarised): 42 min on 16 vCPUs (Intel Xeon).", "r²SCAN+rVV10 single point with independent-particle optics, 2 runs (16 atoms, 80 k-points, spin-polarised): 3.5 min (1 k-point for the optics, 74 empty bands) and 25 min (132 empty bands, k·p interpolation between the k-points) on 16 vCPUs (Intel Xeon).", "Together these used 19 vCPU-hours."]}}